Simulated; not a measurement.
{"formula": "C10H12Se4", "space_group": "P2_1/c", "property": "band gap", "method": {"name": "HSE06, without phonons or spin–orbit coupling, but for the values that name the coupling", "program": "dft", "known_error": ""}, "notes": ["HSE06's band edges were sought on its k-mesh, at points where the ground state's bands lie at or near their edges, and where its own levels pointed to a narrower gap. So a place that symmetry doesn't fix is usually taken from those bands, and is only rough.", "Coordinates of k are in the reciprocal axes of the conventional cell."], "structure": {"cell": {"a": 4.466, "b": 13.394, "c": 10.242, "beta": 94.68}, "sites": [["C", "4e", 0.0108, 0.0415, 0.2609], ["C", "4e", 0.0368, 0.1792, 0.423], ["C", "4e", 0.2188, 0.1032, 0.3535], ["C", "4e", 0.4012, 0.6286, 0.7729], ["C", "4e", 0.464, 0.1844, 0.6481], ["H", "4e", 0.1174, 0.6455, 0.0124], ["H", "4e", 0.0887, 0.7286, 0.1464], ["H", "4e", 0.1405, 0.4936, 0.1888], ["H", "4e", 0.1208, 0.5884, 0.3097], ["H", "4e", 0.3427, 0.0545, 0.4249], ["H", "4e", 0.384, 0.1418, 0.2988], ["Se", "4e", 0.2338, 0.546, 0.6473], ["Se", "4e", 0.291, 0.2268, 0.0313]], "relaxed_in": "r²SCAN+rVV10", "starting_structure": "a measured one from the Crystallography Open Database"}, "values": {"band_gap_eV": 3.92, "gap_type": "direct", "valence_top_at": "near k = (0.23, 0, −0.01)", "conduction_bottom_at": "near k = (0.23, 0, −0.01)", "least_direct_gap_eV": 3.92, "band_gap_with_spin_orbit_eV": 3.93}, "ground_state": {"method": "r²SCAN+rVV10", "program": "dft", "energy_above_hull_meV_per_atom": 331, "band_gap_eV": 3.11, "magnetic_order": "none"}, "notes_on_the_results": {"notes": ["The gap with spin–orbit coupling is HSE06's, plus the 0.01 eV that the coupling adds to the gap in r²SCAN on this structure."]}, "run_times": {"this_property": ["HSE06 single point with band energies (52 atoms, 12 k-points, bands at 9 k-points): 58 s on 32 vCPUs (Intel Xeon).", "r²SCAN single point, 2 runs (52 atoms): 5 s (20 k-points) and 10 s (72 k-points) on 16 vCPUs (AMD EPYC).", "r²SCAN single point with band energies, 3 runs (52 atoms, 20 k-points): from 6 s (bands at 10 k-points) to 14 s (bands at 59 k-points) on 16 vCPUs (AMD EPYC), summing to 29 s.", "r²SCAN+SOC single point with band energies (52 atoms, 20 k-points, with a search for the band edges over many further k-points): 44 s on 16 vCPUs (Intel Xeon).", "Together these used 54 vCPU-minutes.", "Of these, the runs added for a study of the band edges with spin–orbit coupling (methods run: r²SCAN, r²SCAN+SOC) used 23 vCPU-minutes.", "A calculation may also rest on runs that weren't added for it."]}}